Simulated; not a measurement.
{"formula": "Y6PtIn2", "space_group": "P-62m", "property": "magnetic ground state among collinear orders", "method": {"name": "r²SCAN", "program": "dft", "known_error": "On metals with no moment on V to Ni or in an f shell in our tests, it told rightly whether a magnet has a net moment or is an antiferromagnet in 4 of 7, gave moments to 7 of 18 that have no magnetic order, and made weak magnets' moments several times too large. Its competing phases and elements may have used any of our builds. Put on one zero, their energies agreed within 0.13 meV per atom in nine of ten, but about one magnetic run in fifty ended in another state."}, "notes": ["The moments are spins alone, and a site's is that within a sphere whose radius is about 0.4 of its atom's shortest bond.", "A label such as Y1 counts that element's sites, in the structure's order.", "The values with spin–orbit coupling rest on a further run, with no atom moved and the spins started along c. All the others leave it out.", "The polarisation is averaged over about 0.1 eV.", "r²SCAN can give a metal moments that are too large, or that the real one lacks, and can choose the wrong order."], "caution": "Some of these results are doubtful; see the notes after them.", "structure": {"cell": {"a": 8.712, "c": 3.872}, "sites": [["Y", "3f", 0.4003, 0, 0], ["Y", "3g", 0.7556, 0, 0.5], ["Pt", "1a", 0, 0, 0], ["In", "2d", "1/3", "2/3", 0.5]], "relaxed_in": "r²SCAN", "starting_structure": "a calculated one from the Alexandria database"}, "values": {"magnetic_order": "ferromagnetic", "kind_of_order_is_decided_in_this_method": true, "net_moment_μB_per_formula_unit": 2.96, "magnetisation_T": 0.14, "site_moments_μB": {"Y1": 0.28, "Y2": 0.14, "Pt": 0.05, "In": -0.09}, "spin_polarisation_at_fermi_level_percent": 61, "with_spin_orbit": {"sizes_of_spin_moments_μB": {"Y": {"from": 0.14, "to": 0.28}}, "net_spin_moment_μB_per_formula_unit": 2.91}, "without_it_on_the_same_k_points": {"sizes_of_spin_moments_μB": {"Y": {"from": 0.13, "to": 0.27}}, "net_spin_moment_μB_per_formula_unit": 2.79}, "list_of_orders": [{"order": "parallel spins", "energy_meV_per_magnetic_atom": 0}, {"order": "another order (0.2 μB on only 1/3 of the Y)", "energy_meV_per_magnetic_atom": 29}, {"order": "spins opposed in half of the Y1–Y1 pairs at 3.85 Å", "energy_meV_per_magnetic_atom": 31}, {"order": "spins opposed in all of the Y1–Y1 pairs at 3.85 Å (0.2 μB on only half of the Y)", "energy_meV_per_magnetic_atom": 55}]}, "ground_state": {"method": "r²SCAN", "program": "dft", "energy_above_hull_meV_per_atom": 14}, "notes_on_the_results": {"notes": ["By their coarse meshes of k-points, the list's energies can be several meV off.", "This is the lowest state found from eight collinear starts. The list's distances and energies, per Y, are from rougher runs with fewer k-points, on the structure relaxed from parallel spins. With the two compared states relaxed and with the full k-points, the best other state lies 29 meV per Y higher. The list leaves out the state without moments, which lies at +68."]}}